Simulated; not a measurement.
{"title": "First ligand exchange, on α-cristobalite SiO₂(101) with 4.9 single silanols per nm²: SiH₂I₂ binds at O–H and loses I as HI, helped by one H₂O from the gas, which passes the proton on", "sort": "first ligand exchange", "process": "Steps of this sort occur in a precursor's half-cycle of atomic layer deposition. These molecules and this surface are one of many combinations that were calculated for comparison, and need not be a working process.", "equation": "O–H* + SiH₂I₂ + H₂O → O–SiH₂I* + HI + H₂O", "notation": "A star marks what is bound to the surface. Energies from the gas include the helping molecule's own adsorption.", "surface": "α-cristobalite SiO₂(101) with 4.9 single silanols per nm²", "molecules": ["SiH₂I₂, diiodosilane", "H₂O, water", "HI, hydrogen iodide"], "series": [{"series": "on α-cristobalite SiO₂(101) with 4.9 single silanols per nm²: SiH₂L₂ binds at O–H and loses L as HL, helped by one H₂O from the gas, which passes the proton on", "what_changes": "the ligand L", "here": "I"}, {"series": "on α-cristobalite SiO₂(101) with 4.9 single silanols per nm²: SiH₂I₂ binds at O–H and loses I as HI, with or without a helper, whose own adsorption counts in energies from the gas", "what_changes": "the helping molecule", "here": "one H₂O from the gas, which passes the proton on"}], "method": {"slab": "The slab was cut from the bulk crystal, with two sheets of tetrahedra. Its lowest layers are held at the bulk's places, and their cut bonds are capped with H. Its top was annealed with the learned potential PET-MAD-S 1.6, and r²SCAN+rVV10 then chose among several forms. The cell has r²SCAN+rVV10's own lattice constants. For this record DFT relaxed all but the 40 held atoms of the slab's 112 (Si₃₂H₁₆O₆₄), in a periodic cell of 12.86 by 12.86 Å at 99° (1.63 nm²) that is 25 Å high. Any DFT that went into making the slab beforehand, as for its lattice constants, was done in our DFT code, another plane-wave PAW code.", "dft": "Plane-wave PAW DFT in VASP 6.6.1, with a cutoff of 500 eV, the Γ point alone, Gaussian smearing of 0.01 eV and a dipole correction. Each gas is one molecule in a box, at the same cutoff. The PAW datasets are VASP's H_GW, I, O_GW_new and Si, whose projectors are applied in real space on slabs. Structures were converged on r²SCAN+rVV10's own forces, to 0.03 eV/Å unless a doubt says otherwise, by our optimiser, in which a learned potential only chooses the next point. Each energy is then a single point from a fresh start, with its total moment held at a whole number. Where a closed shell on a slab had orbitals that polarise easily, or a narrow gap, a start with opposed moments was tried too, and a triplet if that won, if the gap was narrow or, in r²SCAN+rVV10, if one atom had filled and empty levels close together. A molecule with a small gap was tried at other total moments. Other methods began from r²SCAN+rVV10's moments, and on a slab kept an open shell's total. The lowest state is given, and that search can miss a lower one. The values in HSE06-D3(BJ), rev-vdW-DF2 and RPBE are such single points on r²SCAN+rVV10's structures, and not those methods' own minima or saddles. RPBE has no dispersion term, so can put a state that dispersion binds, as it does a large adsorbed molecule, far too high. Short launches in RPBE start each run, seed its spins, and print the charges of r²SCAN+rVV10's orbitals, which they then hold still. Their energies and forces, of which VASP can warn, aren't used.", "search": "Paths were searched with the potential PET-MAD (PET-MAD-S 1.6, learned from r²SCAN without spin), with D3(BJ) added. From 4 choices of reacting atoms it relaxed 224 poses with the bonds half made, tried to climb from 38 of them to saddles, and drove the bonds from 20 other starts, and found 21 paths, repeats included. A second learned potential made 184 further searches for saddles and relaxed 200 poses of the adsorbed gas. The path that is given began as the second potential's proposal. 9 of the lowest paths were then tried in DFT. The record gives one that runs downhill from the gas if there is one, and otherwise the lowest, preferring those without side reactions. Each saddle has a negative curvature in DFT, and was followed down on both sides. A lower path, or another reaction altogether, may exist. Any barrier between the gas and the path's start wasn't searched for in DFT.", "clusters": "A value “on a cluster” is the slab's in HSE06-D3(BJ), plus the named method's less HSE06-D3(BJ)'s on H8I2O2Si2, which is cut from each structure around the reacting atoms, with H on its 3 cut bonds. A gas is its own cluster. Those runs are PySCF's, all-electron and scalar-relativistic (X2C), with density fitting and no counterpoise correction. The functionals are in x2c-TZVPPall with added diffuse functions, and the VV10 and rVV10 terms are evaluated on densities that were converged without them. CCSD(T) is on restricted Hartree–Fock orbitals in x2c-TZVPPall, with a frozen core, and without the empty natural orbitals that MP2 and HSE06 hardly fill. MP2 adds those orbitals and the step to x2c-QZVPPall with diffuse functions, without extrapolating. Whatever the cluster leaves out, such as most of a molecule's binding by dispersion, stays the hybrid's. As a test of the cut, the change from r²SCAN+rVV10 to HSE06-D3(BJ) in the reaction energy differs by 0.13 eV between cluster and slab, or 30% of that value. In six other cases, ωB97M-V's values on a cluster lay a mean 0.07 eV (6%) from its values on the whole slab in our DFT code, mostly binding more, and 0.19 eV (25%) for one adsorption.", "zero_point_terms": "They are harmonic, from the vibrations of 11 atoms at and around the reacting bonds, with all the others held. Each is for r²SCAN+rVV10's own states, and needn't suit a method whose value is between others. DFT's are from central differences of 0.03 Å, which soften the turning of an X–H, so that a free H₂'s or HF's reads up to about 200i cm⁻¹. "}, "known_errors": ["This sort of step missed our check against measurements. Against 4 measured apparent activation energies, of silanes with silica's OH and of water with Al–CH₃, with zero-point terms added, r²SCAN+rVV10 was off by 0.27 eV on average (31% of their mean size), and too low in 2. On the same structures the error was 0.26 eV (30%) in HSE06-D3(BJ), 0.28 eV (33%) in rev-vdW-DF2, 0.48 eV (56%) in RPBE. Of 5 differences over 0.3 eV between those cases, r²SCAN+rVV10 had the right sign in 3, and was off by 0.45 eV (55%) on average. One reference was measured in supercritical CO₂, and one is our slope through two measured rates. No barrier of a metal precursor, or on a nitride, was checked. As a rough test of energies, one molecule's ligand exchanges in r²SCAN+rVV10 released this share of a whole cycle's measured heat, which includes the film's condensation: 72% for Al₂O₃. These checks, and any counts of repeated searches, are from calculations in our DFT code, another code. On our DFT code's structures for 81 cases, VASP's barriers and energies differed from that code's by a mean 0.016 eV in r²SCAN+rVV10 (1.4% of their mean size), by 0.009 eV or less in HSE06-D3(BJ) and RPBE (under 1%), and by 0.031 eV in rev-vdW-DF2 (3%). In the 38 quickest of 64 cases that were repeated whole, r²SCAN+rVV10's values differed by a median 0.013 eV (1%). But three of those searches ended with another path or site, and had values up to fourfold, or 1.5 eV, apart.", "In 97 random steps of this kind, searched with one potential, a second search with twice the tries found a path more than 0.1 eV lower, or one with no barrier, in 16, where barriers averaged 0.9 eV. Three slower ones hadn't ended, and neither search can find a mechanism that wasn't among its routes.", "In our DFT code, a finer k-mesh moved barriers and reaction energies by under 0.01 eV on average (under 1%), and by 0.17 eV at most.", "Energies are electronic ones, extrapolated to no smearing, with no zero-point, thermal or entropy terms and no spin–orbit coupling. They hold for this slab and coverage, and the slab's size wasn't varied for this case."], "doubts": ["Some of these results are doubtful; see the notes after them."], "reacting_bonds": {"site_and_mechanism": "at an OH bonded to one Si, with that group's own hydrogen, with H₂O passing the proton on", "bonds_to_form": ["H102–O118", "H119–I117", "Si113–O98"], "bonds_to_break": ["O118–H119", "O98–H102", "Si113–I117"]}, "outcome": "Two saddles were found on the path. After that the atoms had to be dragged into the product's bonding, and fell out of it when they were let go, so the path's end is no minimum. The path's largest rise is from intermediate 2 to the products apart.", "values": [{"quantity": "barrier, for a part of the step", "definition": "The energy of saddle 2 less that of the adsorbed complex. It's the path's largest rise from a minimum to a later saddle. The path itself starts 0.20 eV above the latter, and no barrier between those two was calculated.", "eV": null}, {"quantity": "saddle's energy from the gas, for a part of the step", "definition": "The energy of saddle 2 less that of the reactants apart. It's negative where the saddle lies below the gas's level.", "eV": null}, {"quantity": "largest rise", "definition": "Each method's own largest rise from one state to a later one, between the reactants and the products, among the states that it calculated. In r²SCAN+rVV10 it's from intermediate 2 to the products apart.", "eV": {"r²SCAN+rVV10": 0.94, "CCSD(T) on a cluster": 0.87, "HSE06-D3(BJ)": 1.03, "rev-vdW-DF2": 0.88, "RPBE": 1.1, "ωB97M-V on a cluster": 0.87}, "agreement": "The slab's 3 methods with dispersion span 0.15 eV, or 16% of r²SCAN+rVV10's value.", "zero_point_term_to_add_eV": {"r²SCAN+rVV10": -0.22}}, {"quantity": "adsorption energy", "definition": "The energy of the adsorbed complex less that of the reactants apart. It's negative where the gas binds, before it reacts. Only places near the reacting sites were searched.", "eV": {"r²SCAN+rVV10": -1.32, "CCSD(T) on a cluster": -1.4, "HSE06-D3(BJ)": -1.45, "rev-vdW-DF2": -1.24, "RPBE": -0.25, "ωB97M-V on a cluster": -1.43}, "agreement": "The slab's 3 methods with dispersion agree on the sign, and span 0.21 eV, or 16% of r²SCAN+rVV10's value. RPBE, without dispersion, has the same sign as r²SCAN+rVV10.", "zero_point_term_to_add_eV": {"r²SCAN+rVV10": 0.13}}, {"quantity": "reaction energy", "definition": "The energy of the products apart less that of the reactants apart. It's negative where the step releases energy. The surface after was relaxed from this path's end, and may not be in its lowest form.", "eV": {"r²SCAN+rVV10": -0.43, "CCSD(T) on a cluster": -0.62, "HSE06-D3(BJ)": -0.46, "rev-vdW-DF2": -0.36, "RPBE": 0.01, "ωB97M-V on a cluster": -0.59}, "agreement": "The slab's 3 methods with dispersion agree on the sign, and span 0.10 eV, or 23% of r²SCAN+rVV10's value.", "zero_point_term_to_add_eV": {"r²SCAN+rVV10": -0.12}}], "notes": ["Where two minima follow each other on the path, the saddle between them wasn't located. They can differ in conformation or in bonding.", "A separate search over sites and conformers found no product of this equation alone that lies more than 0.05 eV below this path's.", "No rate is given, since the barrier or the vibrations that were calculated don't support one.", "HSE06-D3(BJ)'s exact exchange is on VASP's coarser grid (PRECFOCK = Fast). "], "states": {"about": "All of these are r²SCAN+rVV10's, unless a key names another method. An atom's number is its place in the cell, and a bonded neighbour is any atom within about 1.3 times the sum of the covalent radii, which at a saddle can be a mere contact. Energies count from the surface before the step, with any arriving gas far away. An imaginary wavenumber is from DFT's curvature along a direction that the optimiser's model gave, so its size is roughly a lower limit. Stiff vibrations are the harmonic ones above 1300 cm⁻¹, of the atoms around the reacting bonds alone. A slab's gap and edges are those of the whole thin slab at its k-points, surface states and underside included, so they aren't the material's own. Where a molecule has no bound empty level, its LUMO is a state of its box. The dipole is the whole cell's, and is positive where its positive end is on top. Bader's charges are from VASP's smooth valence density, in basins that critic2 found, and in tests lay up to 0.23 e from those of our DFT code (about 6% of Si's, and 10% of H's). ", "in_order": [{"state": "the surface before the step", "is": "a minimum", "lengths_Å": {"O98–H102": 0.97}, "stiff_vibrations_per_cm": [3705], "bonded_neighbours_Å": {"O98": "H102 0.97, Si74 1.63", "H102": "O98 0.97"}, "bader_charges_e": {"O98": -1.49, "H102": 0.69}, "gap_eV": {"r²SCAN+rVV10": 6.71, "HSE06-D3(BJ)": 7.75}, "band_edges_from_the_vacuum_eV": {"r²SCAN+rVV10": {"highest_filled": -8.31, "lowest_empty": -1.59}, "HSE06-D3(BJ)": {"highest_filled": -9.19, "lowest_empty": -1.44}}, "dipole_e_Å": -0.1}, {"state": "the first arriving gas", "is": "a molecule of SiH₂I₂", "lengths_Å": {"Si113–I117": 2.43}, "stiff_vibrations_per_cm": [2241, 2260], "bonded_neighbours_Å": {"Si113": "H114 1.48, H115 1.48, I117 2.43, I116 2.43", "I117": "Si113 2.43"}, "bader_charges_e": {"Si113": 2.34, "I117": -0.56}, "homo_lumo_gap_eV": {"r²SCAN+rVV10": 4.9, "HSE06-D3(BJ)": 5.48}}, {"state": "the second arriving gas", "is": "a molecule of H₂O", "lengths_Å": {"O118–H119": 0.96}, "stiff_vibrations_per_cm": [1629, 3778, 3882], "bonded_neighbours_Å": {"O118": "H119 0.96, H120 0.96", "H119": "O118 0.96"}, "bader_charges_e": {"O118": -1.25, "H119": 0.62}, "homo_lumo_gap_eV": {"r²SCAN+rVV10": 7.19, "HSE06-D3(BJ)": 7.95}}, {"state": "the adsorbed complex", "is": "a minimum off the path, the lowest that was found with the gas whole, which may lie at another site", "energy_eV": -1.32, "lengths_Å": {"H119–I117": 3.23, "O118–H119": 0.96, "Si113–I117": 2.45, "O118–H109": 1.73, "H120–O97": 1.81}, "stiff_vibrations_per_cm": [1651, 2279, 2336, 3425, 3566, 3798], "bonded_neighbours_Å": {"O97": "H101 0.97, Si73 1.64", "H109": "O105 0.98", "Si113": "H114 1.46, H115 1.47, I117 2.45, I116 2.47", "I117": "Si113 2.45", "O118": "H119 0.96, H120 0.98", "H119": "O118 0.96", "H120": "O118 0.98"}, "bader_charges_e": {"O97": -1.48, "H109": 0.69, "Si113": 2.34, "I117": -0.55, "O118": -1.34, "H120": 0.69, "sum over the atoms from the gas": 0.07}, "gap_eV": {"r²SCAN+rVV10": 4.96, "HSE06-D3(BJ)": 5.6}, "dipole_e_Å": 0.12}, {"state": "the path's start", "is": "a minimum", "energy_eV": -1.12, "lengths_Å": {"H102–O118": 1.69, "H119–I117": 3.73, "Si113–O98": 2.61, "O118–H119": 0.96, "O98–H102": 0.99, "Si113–I117": 2.45}}, {"state": "saddle 1", "is": "a saddle", "energy_eV": -1.07, "lengths_Å": {"H102–O118": 1.5, "H119–I117": 3.34, "Si113–O98": 2.03, "O118–H119": 0.96, "O98–H102": 1.03, "Si113–I117": 2.47}, "angles_deg": {"H119–O118–H102": 110, "O98–H102–O118": 173, "O118–H119–I117": 111, "Si113–I117–H119": 82, "H102–O98–Si113": 112, "I117–Si113–O98": 91}, "stiff_vibrations_per_cm": [1382, 1624, 2264, 2343, 2563, 3374, 3785], "bonded_neighbours_Å": {"O98": "H102 1.03, Si74 1.66, Si113 2.03", "H102": "O98 1.03", "Si113": "H115 1.46, H114 1.47, O98 2.03, I117 2.47, I116 2.66", "I117": "Si113 2.47", "O118": "H119 0.96, H120 0.98", "H119": "O118 0.96"}, "bader_charges_e": {"O98": -1.55, "H102": 0.68, "Si113": 2.41, "I117": -0.55, "O118": -1.3, "H119": 0.66}, "gap_eV": {"r²SCAN+rVV10": 4.51, "HSE06-D3(BJ)": 5.16}, "dipole_e_Å": -0.36}, {"state": "intermediate 1", "is": "a minimum", "energy_eV": -1.11, "lengths_Å": {"H102–O118": 1.43, "H119–I117": 3.36, "Si113–O98": 1.93, "O118–H119": 0.96, "O98–H102": 1.06, "Si113–I117": 2.47}}, {"state": "saddle 2", "is": "a saddle", "lengths_Å": {"H102–O118": 1.0, "H119–I117": 2.29, "Si113–O98": 1.72, "O118–H119": 1.03, "O98–H102": 1.74, "Si113–I117": 2.84}, "angles_deg": {"H119–O118–H102": 101, "O98–H102–O118": 151, "O118–H119–I117": 150, "Si113–I117–H119": 81, "H102–O98–Si113": 113, "I117–Si113–O98": 83}, "stiff_vibrations_per_cm": [1575, 1660, 2235, 2250, 2673, 2830, 3148], "bonded_neighbours_Å": {"O98": "Si74 1.63, Si113 1.72", "H102": "O118 1.00", "Si113": "H114 1.47, H115 1.48, O98 1.72, I116 2.62, I117 2.84", "I117": "Si113 2.84", "O118": "H102 1.00, H120 1.02, H119 1.03", "H119": "O118 1.03"}, "bader_charges_e": {"O98": -1.64, "H102": 0.7, "Si113": 2.44, "I117": -0.53, "O118": -1.32}, "gap_eV": {"r²SCAN+rVV10": 3.58, "HSE06-D3(BJ)": 4.2}, "dipole_e_Å": -0.31}, {"state": "intermediate 2", "is": "a minimum", "energy_eV": -1.36, "lengths_Å": {"H102–O118": 0.98, "H119–I117": 2.11, "Si113–O98": 1.63, "O118–H119": 1.08, "O98–H102": 2.77, "Si113–I117": 3.99}, "stiff_vibrations_per_cm": [1474, 1652, 1946, 2278, 2315, 2763, 3542], "bonded_neighbours_Å": {"O98": "Si74 1.61, Si113 1.63", "H102": "O118 0.98", "Si113": "H115 1.47, H114 1.47, O98 1.63, I116 2.46", "I117": "H119 2.11", "O118": "H102 0.98, H120 1.02, H119 1.08", "H119": "O118 1.08, I117 2.11"}, "bader_charges_e": {"O98": -1.65, "H102": 0.69, "Si113": 2.67, "O118": -1.31, "H119": 0.59}, "gap_eV": {"r²SCAN+rVV10": 3.83, "HSE06-D3(BJ)": 4.42}, "dipole_e_Å": -0.44}, {"state": "the path's end", "is": "no minimum, but the point to which the atoms were dragged", "energy_eV": -0.72, "lengths_Å": {"H102–O118": 0.96, "H119–I117": 1.64, "Si113–O98": 1.61, "O118–H119": 1.85, "O98–H102": 5.24, "Si113–I117": 4.63}}, {"state": "the surface after the step", "is": "a minimum", "lengths_Å": {"Si113–O98": 1.61}, "stiff_vibrations_per_cm": [2253, 2309], "bonded_neighbours_Å": {"O98": "Si74 1.61, Si113 1.61", "Si113": "H115 1.47, H114 1.47, O98 1.61, I116 2.48"}, "bader_charges_e": {"O98": -1.65, "Si113": 2.68}, "gap_eV": {"r²SCAN+rVV10": 5.74, "HSE06-D3(BJ)": 6.36}, "band_edges_from_the_vacuum_eV": {"r²SCAN+rVV10": {"highest_filled": -7.24, "lowest_empty": -1.5}, "HSE06-D3(BJ)": {"highest_filled": -7.7, "lowest_empty": -1.35}}, "dipole_e_Å": -0.02}, {"state": "the first leaving gas", "is": "a molecule of HI", "lengths_Å": {"H119–I117": 1.61}, "stiff_vibrations_per_cm": [2341], "bonded_neighbours_Å": {"I117": "H119 1.61", "H119": "I117 1.61"}, "bader_charges_e": {"I117": 0.04, "H119": -0.04}, "homo_lumo_gap_eV": {"r²SCAN+rVV10": 5.61, "HSE06-D3(BJ)": 6.2}}, {"state": "the second leaving gas", "is": "a molecule of H₂O", "lengths_Å": {"H102–O118": 0.96}, "stiff_vibrations_per_cm": [1635, 3780, 3883], "bonded_neighbours_Å": {"H102": "O118 0.96", "O118": "H120 0.96, H102 0.96"}, "bader_charges_e": {"H102": 0.63, "O118": -1.25}, "homo_lumo_gap_eV": {"r²SCAN+rVV10": 7.2, "HSE06-D3(BJ)": 7.96}}]}, "structures": {"about": "Positions in Å of the reacting groups and the atoms that hold them, with the vacuum along +z. The slab is periodic in its plane, so two bonded atoms may be printed a cell apart. The minima and saddles are r²SCAN+rVV10's.", "the path's start": "Si74 1.23 10.57 12.38; O98 1.50 11.05 13.90; H102 2.13 10.47 14.40; Si113 0.16 12.34 15.73; H114 1.58 12.64 15.96; H115 -0.48 12.52 14.43; I116 -1.05 14.05 17.11; I117 -0.40 10.14 16.65; O118 3.39 9.65 15.18; H119 3.21 9.37 16.08; H120 3.95 8.96 14.76", "saddle 1": "Si74 1.21 10.58 12.37; O98 1.56 10.97 13.95; H102 2.21 10.32 14.41; Si113 0.42 11.97 15.29; H114 1.69 12.36 15.91; H115 -0.22 12.50 14.10; I116 -0.99 13.66 16.79; I117 -0.49 9.84 16.15; O118 3.17 9.49 15.21; H119 2.69 8.88 15.78; H120 3.86 8.97 14.74", "saddle 2": "Si74 1.25 10.52 12.42; O98 1.45 10.94 13.98; H102 2.82 10.10 14.63; Si113 0.36 11.50 15.20; H114 1.19 11.73 16.39; H115 0.09 12.77 14.49; I116 -2.11 11.68 16.07; I117 0.13 8.73 15.81; O118 3.22 9.34 15.15; H119 2.38 8.81 15.41; H120 3.89 8.82 14.59", "the surface after the step": "Si74 1.18 10.62 12.34; O98 1.33 11.30 13.79; Si113 1.50 11.54 15.37; H114 1.89 10.30 16.06; H115 2.38 12.68 15.66; I116 -0.73 12.12 16.29"}, "notes_on_the_results": {"doubts": ["Another proposed path, which might be lower, came to nothing in DFT. It reacted in another way first."]}, "run_times": ["search for the step's paths with the learned potential PET-MAD and D3(BJ) (120 atoms): 10,346 s on 16 vCPUs (AMD EPYC).", "first guesses at the step's saddles with the learned potential PET-MAD and D3(BJ) (120 atoms): 600 s on 16 vCPUs (AMD EPYC).", "searches for saddles and their ends with a learned potential, and not DFT, 3 runs (120 atoms): 47 to 392 s each on one shared H100.", "relaxations with a learned potential, and not DFT, 2 runs (115 to 120 atoms): 29 to 41 s each on one shared H100.", "checks of the proposed structures with the learned potential PET-MAD and D3(BJ), 2 runs (120 atoms): 52 to 391 s each on 8 vCPUs (AMD EPYC).", "search for the lowest product with the learned potential PET-MAD and D3(BJ) (120 atoms): 378 s on 16 vCPUs (Intel Xeon).", "single points of a molecule or a capped cluster in HSE06-D3(BJ), ωB97M-V, r²SCAN+rVV10, in a triple-zeta basis, in PySCF, 10 runs (2 to 14 atoms): 11 to 122 s each on 8 vCPUs (AMD EPYC).", "CCSD(T) of a molecule or a capped cluster in a triple-zeta basis, with MP2 in a quadruple-zeta one, in PySCF, 6 runs (2 to 9 atoms): 9 to 156 s each on 8 vCPUs (AMD EPYC).", "CCSD(T) of a molecule or a capped cluster in a triple-zeta basis, with MP2 in a quadruple-zeta one, in PySCF, 4 runs (14 atoms): 381 to 902 s each on 16 vCPUs (AMD EPYC, Intel Xeon)."]}